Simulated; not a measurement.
{"formula": "NaBa4Sb3O12", "space_group": "Im-3m", "property": "point defect", "of": {"defect": "Sb vacancy"}, "method": {"name": "r²SCAN supercell at one k-point, searched from several starting structures in PBEsol, corrected for its size, and set against HSE06's band edges", "program": "VASP 6.6.1, with our DFT code for the band edges and the permittivity, and pydefect 0.10.1 for the correction"}, "notes": ["Each charge's spin was chosen at a k-point that splits degenerate levels, and in PBEsol unless another came close there, so a higher one may be the true one. Only the nearest neighbours are listed, so longer bonds may be left out.", "The remaining notes are on the crystal's structure and ground state.", "The gap in r²SCAN is typically 20 to 30% too narrow, by our tests."], "caution": "Some of these results are doubtful; see the notes after them.", "values": {"stable_charges": null, "transition_levels": null, "formation_energy_with_fermi_level_at_valence_band_top_eV": null, "formation_energy_with_fermi_level_in_mid_gap_eV": null}, "structure": {"cell": {"a": 8.3}, "sites": [["Na", "2a", 0, 0, 0], ["Ba", "8c", 0.25, 0.25, 0.25], ["Sb", "6b", 0, 0.5, 0.5], ["O", "12d", 0.25, 0, 0.5], ["O", "12e", 0.2724, 0, 0]], "relaxed_in": "r²SCAN", "starting_structure": "a measured one from the Crystallography Open Database"}, "ground_state": {"method": "r²SCAN", "program": "our DFT code", "energy_above_hull_meV_per_atom": 0, "magnetic_order": "none"}, "notes_on_the_results": {"notes": ["Charges from +3 to −5 were calculated, in a supercell of 80 atoms whose images lie 11.7 Å apart. There, at one mean-value k-point, away from Γ, VASP relaxed 67 defect structures with PBEsol, and then, with r²SCAN, the best at each charge that the defect held. A relaxation stops, often at its first step in the second functional, once it is predicted to gain under 4 meV more in the first or 8 meV in the second, and that gain is counted. One that runs out of steps may have up to 50 meV left. The size correction (after Kumagai and Oba) uses a static permittivity of 23.", "The band edges are HSE06's, by our DFT code, 3.6 eV apart. Aligned by the mean electrostatic potential, HSE06's valence-band top lies 0.83 eV below r²SCAN's, and its conduction-band bottom 0.29 eV above r²SCAN's, whose gap is 2.46 eV with the supercell's settings. These values leave out spin–orbit coupling, which hardly changes the ground state's gap. Unless it is said below, a deep level stays put while those edges move, so its depth changes by that edge's shift.", "The defect's levels aren't settled, since at a charge of −4 a run didn't finish or didn't settle.", "The study goes on without counting those runs of the defect, so none of the numbers below is settled. As the Fermi level rises through the gap, the defect's charge goes from +2 to 0, then −2, then −3, then −5. (+2/0) isn't settled: at a charge of +1, a further electron may well be held like the one before it, but this method can't show by how much. Whatever that state's energy, the charges +2 and 0 cross 0.99 eV above the valence-band top and 2.59 eV below the conduction-band bottom. The charge of 0 may not be stable at all, since the state at a charge of +1 may lie lower. (0/−2) lies 1.89 eV above the valence-band top and 1.70 eV below the conduction-band bottom. It takes more than one electron at once (negative U), and there the charge −1 lies 0.11 eV higher. (−2/−3) lies 2.65 eV above the valence-band top and 0.93 eV below the conduction-band bottom. (−3/−5) lies 3.26 eV above the valence-band top and 0.32 eV below the conduction-band bottom. It takes more than one electron at once, but there the charge −4 lies 0.00 eV higher with its hole self-trapped (and its self-interaction taken out), so near that a negative U isn't shown.", "At a charge of −5, its 6 nearest O (at first 1.89 to 2.08 Å away) move about 0.2 Å outwards. At a charge of −3, with two unpaired electrons and 89% of the atoms' spin on two O, its 6 nearest O (at first 1.89 to 2.08 Å away) move about 0.15 Å outwards. At a charge of −2, with one unpaired electron and 89% of the atoms' spin on two O, one O atom nearby moves 3.9 Å, into the empty site, and then has 1 O at 1.33 Å. At a charge of 0, with one unpaired electron and 73% of the atoms' spin on two O, one O atom nearby moves 2.3 Å, into the empty site, and then has 2 O at 1.34 to 1.42 Å. At a charge of +2, with one unpaired electron and 78% of the atoms' spin on two O, one O atom nearby moves 1.8 Å, and then has 1 O at 1.33 Å, while one other O atom moves 1.6 Å towards the site, and 4 atoms have between them formed 2 O–O bonds of 1.27 to 1.33 Å.", "Formation energy, not settled: 4.79 eV with the Fermi level in mid-gap (2.81 eV at the valence-band top and −0.18 eV at the conduction-band bottom), under the conditions of growth that favour the defect most, with a chemical potential, counted from the element at 0 K, of −4.15 eV for Sb, in equilibrium with O₂ gas at 1000 K and 1 bar, solid NaBa₃SbO₆ from the Materials Project and solid Ba₄Sb₂O₉ (structure by analogy). Under the conditions that favour it least, it costs 4.10 eV more. Where the energy is below zero, the defect would form until it had moved the Fermi level.", "At a charge of −1 the defect can capture an electron from the conduction-band bottom, which frees 1.81 eV. Its luminescence isn't settled, since its levels aren't, so these numbers are only for information. The atoms then rearrange, by 10.2 amu^½ Å in mass-weighted distance, and give 2.47 eV to phonons, which is more than that, so it gives off no light. Of that relaxation, 0.24 eV is the correction for the cell's size, mostly for the ions' polarisation beyond it. The motion and its forces are only those within the cell. An atom moves by 1.5 Å or more, so that distance is too long if a like site lies nearer. By the forces that set off that motion, the phonons' mean energy is 30 meV, and so the Huang–Rhys factor is 81. The two states' parabolas cross 0.04 eV up, which is the classical barrier to capture without light. Any error in HSE06's gap passes into these energies. This capture is at the level (−1/−2), 1.77 eV above the valence-band top and 1.81 eV below the conduction-band bottom. That isn't among the levels above, since the state at a charge of −1 misses being stable by 0.11 eV where it comes nearest. In that state, one O atom nearby moves 2.6 Å, into the empty site, and then has 1 O at 1.38 Å.", "At a charge of −3 at least one starting structure didn't settle, or rearranged the whole cell, and is left out. At a charge of −3 or above, the vacancy's holes can bond the anions around it in many ways. So further starting structures brought those anions together, or moved one towards the empty site. The most promising new structures, if any, were also relaxed in r²SCAN, and count where it finds them clearly lower. A still lower one isn't ruled out. At a charge of −5 the correction for the cell's size is 3.6 eV. It takes the charge as a point, and hasn't been tested here at so high a charge, so what rests on that state is less sure than usual.", "These further numbers aren't settled. States at a charge of +3 and +1 aren't counted, since this method can't put a further, loosely held hole on the same footing as the trapped first one. If they are counted, then by r²SCAN's own states, at +3, +2, +1, 0, −1, −2, −3 and −5, without the trapped one, (+3/+2) lies 0.33 eV above the valence-band top, and the metastable (+2/+1) lies 1.23 eV above the valence-band top."], "on_the_method": {"known_error": "This sort of defect wasn't checked systematically, but donors' levels deeper than 0.1 eV were 0.4 eV from measured ones on average, and anion vacancies' 0.6 eV; formation energies were 0.5 eV off for Schottky and Frenkel pairs, nearly all in halides, and a like calculation of neutral oxygen vacancies was 0.8 eV off."}}, "run_times": {"this_property": ["Our DFT code, r²SCAN single point (20 atoms, 32 k-points): 13 s on 4 vCPUs (Intel Xeon).", "Our DFT code, HSE06 single point (20 atoms, 32 k-points): 36 s on 16 vCPUs (Intel Xeon).", "Our DFT code, r²SCAN single point with band energies (20 atoms, 4×4×4 k-mesh, bands at 4 k-points): 13 s on 4 vCPUs (Intel Xeon).", "Our DFT code, r²SCAN DFPT Γ-point phonons, permittivity and Born charges with their ground state (20 atoms, 4×4×4 k-mesh, further k-points of its own for the field's response): 60 s on 16 vCPUs (Intel Xeon).", "pydefect, finite-size charge corrections, 82 runs: 2 to 6 s each on 4 vCPUs, summing to 3.6 min.", "Its runs, timed or not, include those on the perfect crystal, and any on an element, but not those behind its hull of competing phases."]}}